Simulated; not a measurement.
{"formula": "SrSc2Pt2", "space_group": "I4/mmm", "property": "Bader charges", "method": {"name": "r²SCAN, with Bader's analysis of the density", "program": "our DFT code", "known_error": "In our tests on over 100 crystals, our DFT code's and VASP's mean charges of an element differed by 0.01 e in the median, and by about 0.3 e at most, in perchlorates, where our DFT code's match a calculation with all the electrons."}, "notes": ["A Bader charge is not an oxidation state: in a salt it's usually smaller, and in an alloy it also counts how the atoms share the space.", "Our own script averages the atoms' charges, and gives any maximum of the density on a bond between two like atoms of a non-metal or metalloid to those atoms.", "Electrons between the atoms, as in an electride, count as an atom's unless the density has a maximum there.", "The values leave out spin–orbit coupling."], "structure": {"cell": {"a": 4.475, "c": 11.643}, "sites": [["Sr", "2a", 0, 0, 0], ["Sc", "4d", 0, 0.5, 0.25], ["Pt", "4e", 0, 0, 0.3825]], "relaxed_in": "r²SCAN", "starting_structure": "a calculated one from the Open Quantum Materials Database"}, "values": {"mean_charges_e": {"Sr": 1.37, "Sc": 1.49, "Pt": -2.17}, "mean_basin_volumes_Å3": {"Sr": 19.8, "Sc": 12.3, "Pt": 36.0}}, "ground_state": {"method": "r²SCAN", "program": "our DFT code", "energy_above_hull_meV_per_atom": 0, "magnetic_order": "none"}, "run_times": {"this_property": ["Our DFT code, r²SCAN single point with Bader charges (5 atoms, 864 k-points): 13 s on 4 vCPUs (AMD EPYC)."]}}